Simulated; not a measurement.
{"formula": "Sc8As3Se4", "space_group": "C2/m", "property": "plasma frequency and Fermi velocity", "method": {"name": "r²SCAN", "program": "The DFT code and BoltzTraP2 26.3.1", "known_error": "In our tests on 28 metals, its plasma frequencies missed the measured ones by 13% in the median and were mostly too high, most of all in the magnets Fe and FeSn, at 1.7 and 2.6 times the measured."}, "notes": ["BoltzTraP2 interpolated the bands from 1305 irreducible k-points. The sums over the Fermi surface are at 300 K, without spin–orbit coupling. The plasma frequency is Drude's, unscreened. All electrons are taken to have one mean free path λ, which isn't calculated. Correlations that make electrons heavier are left out."], "structure": {"cell": {"a": 10.821, "b": 10.833, "c": 7.646, "beta": 134.86}, "sites": [["Sc", "4g", 0, 0.2448, 0], ["Sc", "4h", 0, 0.2491, 0.5], ["Sc", "4i", 0.2441, 0, 0.4939], ["Sc", "4i", 0.2461, 0, 0.0001], ["As", "2a", 0, 0, 0], ["As", "4f", 0.25, 0.25, 0.5], ["Se", "2b", 0, 0.5, 0], ["Se", "2d", 0, 0.5, 0.5], ["Se", "4e", 0.25, 0.25, 0]], "relaxed_in": "r²SCAN", "starting_structure": "a calculated one from the Alexandria database"}, "values": {"plasma_frequency_eV": 2.83, "rms_fermi_velocity_1e5_m_per_s": 3.75, "resistivity_times_mean_free_path_1e-16_ohm_m2": 25.5, "lowest_plasma_frequency_eV": 2.64, "highest_plasma_frequency_eV": 3.05, "resistivity_times_mean_free_path_along_best_axis_1e-16_ohm_m2": 23.0, "resistivity_times_mean_free_path_along_worst_axis_1e-16_ohm_m2": 28.7}, "ground_state": {"method": "r²SCAN", "program": "dft", "energy_above_hull_meV_per_atom": 48, "magnetic_order": "none"}, "notes_on_the_results": {"notes": ["The plasma frequency is 3.05 eV at 14° from a, 2.80 along b and 2.64 at 14° from the normal to the ab plane, with a root mean square of 2.83. On their own k-mesh, these sums have 0.46 states per eV and atom at the Fermi level.", "The resistivity times λ is 23.0 × 10⁻¹⁶ Ω m² at 13° from a, 25.6 along b and 28.7 at 13° from the normal to the ab plane, with a harmonic mean of 25.5."]}, "run_times": {"this_property": ["r²SCAN single point with band energies, 7 runs (15 atoms, 5×5×5 k-mesh): from 14 s (bands at 68 k-points) to 1.9 min (bands at 1,305 k-points) on 16 vCPUs (AMD EPYC), summing to 4.6 min.", "BoltzTraP2, band interpolation and Boltzmann transport, 4 runs (15 atoms, 6 bands): from 4 s (68 irreducible k-points) to 10 s (1,305 irreducible k-points) on 4 vCPUs (AMD EPYC), summing to 24 s.", "Together these used 75 vCPU-minutes."]}}